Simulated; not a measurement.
{"formula": "Ag2TeS3", "space_group": "Cc", "property": "point defect", "of": {"defect": "Te on Ag's site", "site": ["Ag", "4a", 0.004, 0.2808, 0.455]}, "method": {"name": "r²SCAN supercell at one k-point, searched from several starting structures in PBEsol, corrected for its size, and set against HSE06's band edges", "program": "VASP 6.6.1, with our DFT code for the band edges and the permittivity, and pydefect 0.10.1 for the correction"}, "notes": ["The remaining notes are on the crystal's structure and ground state.", "r²SCAN puts Cu's and Ag's filled d levels too high, so such a compound's gap is typically 0.6 to 1.1 eV too narrow, and can close."], "caution": "Some of these results are doubtful; see the notes after them.", "values": {"host_band_gap_eV": 2.27, "stable_charges": [3, 1, -1], "further_charges_may_be_stable": true, "transition_levels": [{"charges": "+3/+1", "above_valence_band_eV": 0.27, "below_conduction_band_eV": 2.0}, {"charges": "+1/-1", "above_valence_band_eV": 1.06, "below_conduction_band_eV": 1.21}], "formation_energy_with_fermi_level_at_valence_band_top_eV": {"+3": -0.29, "+2": 0.04, "+1": 0.25, "0": 1.34, "-1": 2.38}, "formation_energy_with_fermi_level_in_mid_gap_eV": 1.24, "growth_for_these_energies": {"favours_the_defect": "most", "chemical_potentials_from_elements_at_0_K_eV": {"Te": 0.0, "Ag": -0.27}, "in_equilibrium_with": ["elemental S", "elemental Te"]}, "opposite_growth": {"chemical_potentials_from_elements_at_0_K_eV": {"Te": -0.09, "Ag": -0.17}, "in_equilibrium_with": ["solid AgS₂ (structure by analogy)", "solid Ag₂S from the Materials Project"], "adds_to_formation_energy_eV": 0.19}, "capture_of_a_carrier": {"charge_before": 1, "captures": "electron", "zero_phonon_line_eV": 1.18, "relaxation_energy_eV": 0.72, "mean_phonon_energy_meV": 15, "huang_rhys_factor": null, "classical_barrier_to_nonradiative_capture_eV": 0.07, "emission_peak_if_radiative_eV": 0.46, "emission_width_at_300_K_eV": 0.46}}, "structure": {"cell": {"a": 6.832, "b": 11.562, "c": 7.987, "beta": 115.79}, "sites": [["Ag", "4a", 0, 0.0499, 0], ["Ag", "4a", 0.004, 0.2808, 0.455], ["Te", "4a", 0.0149, 0.3954, 0.9857], ["S", "4a", 0.2308, 0.2287, 0.1007], ["S", "4a", 0.2598, 0.4601, 0.6801], ["S", "4a", 0.281, 0.128, 0.6375]], "relaxed_in": "r²SCAN", "starting_structure": "a measured one from the Crystallography Open Database"}, "ground_state": {"method": "r²SCAN", "program": "our DFT code", "energy_above_hull_meV_per_atom": 0, "magnetic_order": "none"}, "notes_on_the_results": {"notes": ["Charges from +3 to −3 were calculated, in a supercell of 48 atoms whose images lie 11.4 Å apart. There, at one mean-value k-point, away from Γ, VASP relaxed 29 defect structures with PBEsol, and then, with r²SCAN, the best at each charge that the defect held. A relaxation stops, often at its first step in the second functional, once it is predicted to gain under 4 meV more in the first or 8 meV in the second, and that gain is counted. One that runs out of steps may have up to 50 meV left. The size correction (after Kumagai and Oba) uses a static permittivity of 10.0 to 14.6 by axis. Of two sites it is on the one that is lowest at a charge of +3, by 0.31 eV in PBEsol. Its other charges were started only there, and on another site its levels may differ.", "Aligned by the mean electrostatic potential, HSE06's valence-band top lies 0.47 eV below r²SCAN's, and its conduction-band bottom 0.23 eV above r²SCAN's, whose gap is 1.57 eV with the supercell's settings. These values leave out spin–orbit coupling, which narrows the ground state's gap by 0.04 eV. Unless it is said below, a deep level stays put while those edges move, so its depth changes by that edge's shift.", "The level (+3/+1) takes more than one electron at once, but there the charge +2 lies 0.06 eV higher, so near that a negative U isn't shown. The level (+1/−1) takes more than one electron at once, but there the charge 0 lies 0.03 eV higher, so near that a negative U isn't shown.", "At a charge of +3, it has 4 S at 2.42 to 2.74 Å, where Ag had 4 S at 2.54 to 2.80 Å, and lies 0.4 Å off the site, and one Ag atom has moved 0.7 Å away from the defect's site. At a charge of +1, it has 3 S at 2.44 to 2.80 Å, where Ag had 4 S at 2.54 to 2.80 Å (of which 1 S is now 3.58 Å away), and lies 0.5 Å off the site. At a charge of −1, it has 1 S at 2.40 Å, where Ag had 4 S at 2.54 to 2.80 Å (of which 3 S are now 3.13 to 3.82 Å away), and lies 1.2 Å off the site, and one S atom has moved 0.8 Å away from the defect's site. At a charge of −3, it has 2 S at 2.56 to 2.78 Å and 1 Ag at 2.95 Å, where Ag had 4 S at 2.54 to 2.80 Å (of which 2 S are now 3.63 to 3.76 Å away), and lies 1.3 Å off the site, and one S atom has moved 0.8 Å away from the defect's site.", "At a charge of +1 the defect can capture an electron from the conduction-band bottom, which frees 1.18 eV. The atoms then move, by 16.2 amu^½ Å in mass-weighted distance, and give 0.72 eV to phonons, so the emission peaks at 0.46 eV. Of that relaxation, 0.07 eV is the correction for the cell's size, mostly for the ions' polarisation beyond it. The motion and its forces are only those within the cell. By the forces that set off that motion, the phonons' mean energy is 15 meV, and so the Huang–Rhys factor is 49. That makes the band 0.24 eV wide at half its height in the cold, and 0.46 eV at 300 K. The two states' parabolas cross 0.07 eV up, which is the classical barrier to capture without light. Any error in HSE06's gap passes into these energies. This capture is at the level (+1/0), 1.09 eV above the valence-band top and 1.18 eV below the conduction-band bottom. That isn't among the levels above, since the state at a charge of 0 misses being stable by 0.03 eV where it comes nearest. In that state, with one unpaired electron and 48% of the atoms' spin on one Te, it has 2 S at 2.46 to 2.93 Å, where Ag had 4 S at 2.54 to 2.80 Å (of which 2 S are now 3.31 to 3.69 Å away), and lies 1.1 Å off the site, and one S atom has moved 0.7 Å away from the defect's site. Stiff modes rule the phonons' mean energy, and far softer ones the atoms' motion, so that Huang–Rhys factor can't be trusted. The electron is taken from its band's edge, though by this method it first traps itself in this crystal, by perhaps 0.16 eV, which would lower the zero-phonon line by as much. In our tests in GaN, this method's emission peaks were 0.15 to 0.9 eV too low.", "At a charge of −3 at least one starting structure didn't settle, or rearranged the whole cell, and is left out. That near the valence-band top, and at so high a charge, (+3/+1) may not lie in the gap at all, given the error of the correction for the cell's size.", "At a charge of −3, but for the move of the conduction-band bottom to HSE06's, electrons are bound hardly more deeply than in the perfect crystal, if at all, and may lie on the host. So that charge isn't counted. Whether a charge more negative than −1 is stable isn't known, since that turns on an energy that this method can't give.", "These numbers aren't settled, and are only for information. With the Fermi level at the valence-band top, the formation energy came out at 4.42 eV at a charge of −2 and 6.13 eV at −3. Counted from the valence-band top, the runs put the level (−1/−3) at 1.88 eV.", "With the Fermi level less than 0.10 eV above the valence-band top its energy is below zero, so it would form until it had pushed the Fermi level back.", "The level (+3/+1) lies inside r²SCAN's own valence band, and would leave the gap if it moved with that edge to HSE06's. Only the nearest neighbours are listed, so longer bonds may be left out."], "on_the_method": {"known_error": "This sort of defect wasn't checked systematically, but donors' levels deeper than 0.1 eV were 0.4 eV from measured ones on average, and anion vacancies' 0.6 eV; formation energies were 0.5 eV off for Schottky and Frenkel pairs, nearly all in halides, and a like calculation of neutral oxygen vacancies was 0.8 eV off."}}, "run_times": {"this_property": ["Our DFT code, r²SCAN single point (12 atoms, 36 k-points): 12 s on 4 vCPUs (Intel Xeon).", "Our DFT code, HSE06 single point with band energies (12 atoms, 36 k-points, bands at 3 k-points): 1.9 min on 16 vCPUs (Intel Xeon).", "Our DFT code, r²SCAN single point with band energies (12 atoms, 84 k-points, bands at 4 k-points): 25 s on 4 vCPUs (Intel Xeon).", "Our DFT code, r²SCAN DFPT Γ-point phonons, permittivity and Born charges with their ground state (12 atoms, 63 k-points, further k-points of its own for the field's response): 84 s on 16 vCPUs (AMD EPYC).", "pydefect, finite-size charge corrections, 40 runs: 2 to 3 s each on 4 vCPUs, summing to 1.8 min.", "Its runs, timed or not, include those on the perfect crystal, and any on an element, but not those behind its hull of competing phases."]}}